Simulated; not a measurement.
{"formula": "FeS2", "space_group": "Pa-3", "property": "dielectric response", "method": {"name": "r²SCAN perturbation theory, at 0 K", "program": "dft"}, "notes": ["In our tests on crystals that have gaps under 1.5 eV and no Pb or Bi, the electronic permittivity was up to 40% off.", "The indices and the reflectance, at normal incidence, hold well below the gap and above the vibrations, and the polarisability is by Clausius and Mossotti's relation.", "Tensors have x along a and y in the plane of a and b, and a Born tensor is that of the atom at its site's listed position, with a row for each direction of the field.", "The listed frequencies are harmonic, at Γ and transverse, with each degenerate set given once. Stability away from Γ wasn't calculated.", "The remaining notes are on the crystal's structure and ground state.", "A real form can lie above another if it is made at high pressure or temperature. DFT can also misrank two forms, as r²SCAN puts rutile above anatase, and hcp Co above bcc."], "caution": "Some of these results are doubtful; see the notes after them.", "structure": {"cell": {"a": 5.403}, "sites": [["Fe", "4a", 0, 0, 0], ["S", "8c", 0.385, 0.385, 0.385]], "relaxed_in": "r²SCAN", "starting_structure": "a measured one from the Crystallography Open Database"}, "values": {"static_permittivity": 18.4, "electronic_permittivity": 15.1, "ionic_permittivity": 3.36, "refractive_index": 3.88, "principal_refractive_indices": [3.884, 3.884, 3.884], "birefringence": 0.0, "reflectance_below_the_gap": 0.349, "electronic_polarisability_Å3_per_formula_unit": 7.76, "static_permittivity_tensor": [[18.4, 0, 0], [0, 18.4, 0], [0, 0, 18.4]], "electronic_permittivity_tensor": [[15.1, 0, 0], [0, 15.1, 0], [0, 0, 15.1]], "born_charges_e": [{"site": "Fe", "mean": -3.5, "tensor": [[-3.5, -0.38, -0.09], [-0.09, -3.5, -0.38], [-0.38, -0.09, -3.5]]}, {"site": "S", "mean": 1.75, "tensor": [[1.75, 0.18, 0.07], [0.07, 1.75, 0.18], [0.18, 0.07, 1.75]]}], "infrared_active_frequencies_cm-1": [221, 288, 352, 377, 402], "permittivity_that_each_adds": [0.05, 0.11, 0.18, 0.14, 2.87], "other_optical_frequencies_cm-1": [219, 247, 342, 347, 355, 369, 384, 396, 448], "highest_polar_longitudinal_frequency_cm-1": 440}, "measured": ["The measured highest Raman-active phonon that isn't an LO mode is 430 cm⁻¹, by Raman scattering, on a film (Wang et al., Scientific Reports, 2016).", "The measured static permittivity is 24.11 (quoted by Petousis et al., Scientific Data, 2017).", "A measured frequency includes anharmonicity, which a harmonic one leaves out, and a mode that the measurement doesn't see can lie higher.", "A static permittivity can change greatly with temperature where a phonon is soft.", "Measured: electronic permittivity 19.8 (298 K).", "Measured: highest zone-centre phonon 430 cm⁻¹ (pyrite, cubic, single crystal, 300 K, micro-Raman).", "Measured: refractive index 2.6 (at 550 nm).", "Measured: refractive index 2.5 (pyrite type, at 496 nm).", "Measured: static permittivity 26.31 (infrared reflectivity oscillator fit)."], "ground_state": {"method": "r²SCAN", "program": "dft", "energy_above_hull_meV_per_atom": 11, "magnetic_order": "none"}, "notes_on_the_results": {"notes": ["The k-mesh may be coarse for the vibrations. It wasn't refined further, since a small error in their forces would change the static permittivity by under 4%.", "The least direct gap is only 0.99 eV in r²SCAN, whose gaps are usually too narrow, so the electronic permittivity and the figures that follow from it may be too large. In our tests r²SCAN's ε∞ was 7% above measurement in GaAs, but 29% in Cu₂O, whose band edge has d states.", "Of the 3.36 that the ions add to the mean permittivity, 2.87 comes from the vibration at 402 cm⁻¹ (kinetic energy 55% Fe and 45% S). The lowest vibration that adds 0.1 or more is at 288 cm⁻¹ (82% Fe and 18% S), and adds 0.11. The polar vibrations' mean frequency, weighted by what each adds and taken over inverse squares, is 391 cm⁻¹.", "The lowest optical vibration's kinetic energy is 71% Fe and 29% S, and the highest one's 100% S.", "The structure's symmetry forbids piezoelectricity.", "The remaining notes are on the crystal's structure and ground state.", "The crystal lies 11 meV per atom above another structure of this formula, a measured one (COD 9013067) in space group Pnnm.", "At its size, the gap in r²SCAN is typically 20 to 40% too narrow, by our tests, and can be under half the real one."], "on_the_method": {"known_error": "In our tests against measurements, in r²SCAN, electronic permittivities over 5, in transition metals' compounds, were typically 16% too high (12 crystals), and static ones under 20 in those compounds were 13% off (10, mostly measured at room temperature)."}}, "run_times": {"this_property": ["r²SCAN DFPT Γ-point phonons, permittivity and Born charges with their ground state (12 atoms, 128 k-points, further k-points of its own for the field's response): 2.2 min on 4 vCPUs (Intel Xeon Platinum 8259CL)."]}}